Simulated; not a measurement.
{"formula": "Sc5Al2Bi", "space_group": "I4/mcm", "property": "plasma frequency and Fermi velocity", "method": {"name": "r²SCAN", "program": "The DFT code and BoltzTraP2 26.3.1", "known_error": "In our tests on 28 metals, its plasma frequencies missed the measured ones by 13% in the median and were mostly too high, most of all in the magnets Fe and FeSn, at 1.7 and 2.6 times the measured."}, "notes": ["BoltzTraP2 interpolated the bands from 990 irreducible k-points. The sums over the Fermi surface are at 300 K, without spin–orbit coupling. The plasma frequency is Drude's, unscreened. All electrons are taken to have one mean free path λ, which isn't calculated. Correlations that make electrons heavier are left out."], "values": {"plasma_frequency_eV": 1.84, "rms_fermi_velocity_1e5_m_per_s": 2.12, "resistivity_times_mean_free_path_1e-16_ohm_m2": 33.2, "lowest_plasma_frequency_eV": 1.77, "highest_plasma_frequency_eV": 1.88, "resistivity_times_mean_free_path_along_best_axis_1e-16_ohm_m2": 32.1, "resistivity_times_mean_free_path_along_worst_axis_1e-16_ohm_m2": 35.5}, "structure": {"cell": {"a": 7.714, "c": 12.04}, "sites": [["Sc", "4c", 0, 0, 0], ["Sc", "16l", 0.1544, 0.6544, 0.1461], ["Al", "8h", 0.3593, 0.8593, 0], ["Bi", "4a", 0, 0, 0.25]], "relaxed_in": "r²SCAN", "starting_structure": "a calculated one from the Alexandria database"}, "ground_state": {"method": "r²SCAN", "program": "dft", "energy_above_hull_meV_per_atom": 26, "magnetic_order": "none"}, "notes_on_the_results": {"notes": ["The plasma frequency is 1.88 eV in the ab plane and 1.77 along c, with a root mean square of 1.84. On their own k-mesh, these sums have 0.64 states per eV and atom at the Fermi level.", "The resistivity times λ is 32.1 × 10⁻¹⁶ Ω m² in the ab plane and 35.5 along c, with a harmonic mean of 33.2."]}, "run_times": {"this_property": ["r²SCAN single point with band energies, 9 runs (16 atoms, 5×5×5 k-mesh): from 8 s (bands at 27 k-points) to 57 s (bands at 990 k-points) on 16 vCPUs (AMD EPYC), summing to 3.9 min.", "BoltzTraP2, band interpolation and Boltzmann transport, 5 runs (16 atoms, 11 bands): from 5 s (27 irreducible k-points) to 16 s (990 irreducible k-points) on 4 vCPUs (AMD EPYC), summing to 40 s.", "Together these used 64 vCPU-minutes."]}}